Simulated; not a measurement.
{"formula": "K2LiCaBr5", "space_group": "Cmc2_1", "property": "refractive index and optical absorption", "method": {"name": "r²SCAN+rVV10 by independent particles, moved to HSE06's gap, without excitons, local fields, phonons or spin–orbit coupling", "program": "dft", "known_error": "In our tests on 54 crystals with direct gaps over 1.2 eV, it missed the refractive index measured below the gap by 3% on average, while Abbe numbers were about a quarter too high, and absorption near the edge was often only half the measured."}, "notes": ["The onsets rest on HSE06's gap, which is too narrow in such halides, and leave out excitons, which lower a real edge and so take back part of that error. In our tests on five, that gap lay from 1.5 eV under the measured edge of absorption to 0.3 above it.", "Coordinates of k are in the reciprocal axes of the conventional cell.", "The remaining notes are on the crystal's structure and ground state.", "The gap of a halide in r²SCAN+rVV10 is typically 25 to 35% too narrow, by our tests."], "caution": "Some of these results are doubtful; see the notes after them.", "structure": {"cell": {"a": 4.318, "b": 18.561, "c": 13.5}, "sites": [["K", "4a", 0, 0.1054, 0], ["K", "4a", 0, 0.1269, 0.3616], ["Li", "4a", 0, 0.4512, 0.244], ["Ca", "4a", 0, 0.2053, 0.6602], ["Br", "4a", 0, 0.0504, 0.6489], ["Br", "4a", 0, 0.2875, 0.0158], ["Br", "4a", 0, 0.3103, 0.3053], ["Br", "4a", 0, 0.3571, 0.6773], ["Br", "4a", 0, 0.4961, 0.9082]], "relaxed_in": "r²SCAN+rVV10", "starting_structure": "a calculated one from the Alexandria database"}, "values": {"refractive_index_at_long_wavelengths": 1.71, "electronic_permittivity": 2.92, "refractive_index_at_589_nm": 1.74, "refractive_index_at_589_nm_by_polarisation": {"along a": 1.74, "along b": 1.74, "along c": 1.73}, "birefringence_at_long_wavelengths": 0.014, "birefringence_at_589_nm": 0.015, "abbe_number": 38, "onset_of_direct_absorption_at_1_per_μm_eV": 5.82, "onset_above_band_gap_eV": 0.15, "onset_of_direct_absorption_at_10_per_μm_eV": 6.63, "direct_absorption_at_589_nm_per_μm": 0, "efficiency_of_an_ideal_solar_cell_0.5_μm_thick_by_direct_absorption_percent": 0.0}, "ground_state": {"method": "r²SCAN+rVV10", "program": "dft", "energy_above_hull_meV_per_atom": 5, "magnetic_order": "none"}, "notes_on_the_results": {"notes": ["Every transition is moved up by 0.68 eV, which makes the least direct gap 5.67 eV, as in HSE06. That is also its band gap.", "The transition across r²SCAN+rVV10's least direct gap, at the zone-boundary point k = (0, 1, 0), is weak: its Kane energy 2|p|²/m is 0.03 eV, as a mean over polarisations (0.08 along a, 0.00 along b and 0.00 along c). The first transition at that point whose mean Kane energy is 1 eV or more lies 1.08 eV higher.", "Some polarisation reaches 1 per μm at 5.78 eV, and at 5.87 eV all of them do, a spread of 0.09 eV. By axis, it is first reached at 5.81 eV along a, 5.87 eV along b and 5.78 eV along c.", "Up to 13 eV, the mean ε₂, smoothed by 0.1 eV, has peaks of 3.8 at 7.4 eV and 4.7 at 9.0 eV.", "Spin–orbit coupling, which is left out, narrows the least direct gap by 0.15 eV, and may move the onsets by as much."]}, "run_times": {"this_property": ["HSE06 single point with band energies (18 atoms, 10 k-points, bands at 4 k-points): 13 s on 16 vCPUs (AMD EPYC).", "r²SCAN+rVV10 single point with independent-particle optics (18 atoms, 40 k-points, 20-point k-mesh for the optics, 171 bands, k·p interpolation between the k-points): 4.4 min on 4 vCPUs (Intel Xeon).", "r²SCAN+rVV10 single point with independent-particle optics (18 atoms, 40 k-points, 1 k-point for the optics, 62 empty bands): 2.1 min on 4 vCPUs (Intel Xeon).", "Together these used 30 vCPU-minutes."]}}